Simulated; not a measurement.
{"formula": "Cs2Sc2PaSe6", "space_group": "C2/m", "property": "magnetic ordering temperature, exchange couplings and magnons", "method": {"name": "r²SCAN+rVV10 fit to collinear orders' energies, with a classical Monte Carlo", "program": "The DFT code and UppASD 6.0.2", "known_error": "Our tests had too few crystals with such spins to give its error."}, "notes": ["These values belong to the calculated collinear order, which may well not be the real one, and another order would have others.", "The couplings are from the energies of collinear orders, with the relaxed crystal held. 10 runs were made, in cells of up to 22 atoms. The k-meshes have 30 to 36 points.", "The Curie–Weiss temperature is much rougher than an ordering temperature, and can have the wrong sign where couplings compete.", "With the same couplings, quantum spins S would have mean-field and Curie–Weiss temperatures (S + 1)/S times as large as these classical ones.", "The remaining notes are on the crystal's structure and ground state.", "Few compounds of Pa have been made, so a missing competing phase is likelier than usual.", "A partly filled 5f shell has several states in r²SCAN, and a calculation can end in one that is up to 0.1 eV per atom above the lowest, with another gap and another ranking of the magnetic orders.", "r²SCAN puts the filled 5f levels of protactinium too high and the empty ones too low, so the real gap may be much wider than r²SCAN's.", "With spin–orbit coupling a gap in r²SCAN+rVV10 is usually too narrow, so it needn't be nearer the real one than the gap without.", "r²SCAN+rVV10 can choose the wrong magnetic order, or give one to a crystal that really has none."], "caution": "Some of these results are doubtful; see the notes after them.", "structure": {"cell": {"a": 6.946, "b": 12.103, "c": 8.766, "beta": 105.07}, "sites": [["Cs", "4g", 0, 0.1648, 0], ["Sc", "4h", 0, 0.3332, 0.5], ["Pa", "2c", 0, 0, 0.5], ["Se", "4i", 0.2889, 0, 0.3197], ["Se", "8j", 0.232, 0.1724, 0.6794]], "relaxed_in": "r²SCAN+rVV10", "starting_structure": "a calculated one from the Alexandria database"}, "values": {"curie_temperature_K": null}, "ground_state": {"method": "r²SCAN+rVV10", "program": "dft", "energy_above_hull_meV_per_atom": 2, "magnetic_order": "ferromagnetic", "kind_of_order_is_decided_in_this_method": false}, "notes_on_the_results": {"notes": ["Because of the f moments of Pa, none of the figures below is given as a value.", "They are fitted to E = −Σ J e·e over pairs of unit vectors, so a positive J favours parallel spins. There are 3 couplings, out to 8.8 Å, which take in those of longer bonds. The fit misses the energies by 0.01 meV per spin, where those energies span 3.2 meV per spin. The spins are Pa 1.0 μB, by the orders' net moments. Spin–orbit coupling is left out, and the functional describes the f moments of Pa badly, so what follows may be far from the truth.", "The chief couplings in meV, each with the first atom's number of such neighbours: Pa–Pa +0.72 (2 at 6.95 Å), +0.79 (4 at 6.98 Å), +0.01 (2 at 8.77 Å).", "All of one atom's couplings add up to: Pa +4.63 meV.", "In the model this order is stable against every small turn, so no spiral, canting or other order lies lower.", "In a classical Monte Carlo (UppASD) it orders at 9.6 K, against 18 K in mean field. In one direction its order has next to no stiffness, since its layers or chains are hardly coupled or since couplings cancel, and a lone layer or chain of such spins never quite orders. So the Monte Carlo's figure is only an estimate: the temperature at which the order spreads across the finite sample that was simulated, or across one of its layers. Whether and where the real crystal orders would depend on its anisotropy and on quantum fluctuations, which are left out. The Curie–Weiss temperature is +18 K for these classical spins.", "Magnons, by UppASD's linear spin-wave theory without anisotropy: their band is 14 meV wide, and the stiffness D of ħω = Dq² is 27 meV Å², the geometric mean of three principal values that run from 1.6 to 120. That is an exchange stiffness A of 0.03 pJ/m.", "The remaining notes are on the crystal's structure and ground state.", "The ground state's moments on protactinium are the spins alone, without the orbital moments that spin–orbit coupling brings. The real moments on protactinium, and their order, may be quite different, or they may vanish.", "The magnetic order is undecided, since the lowest states are too close to rank with confidence."]}, "run_times": {"this_property": ["r²SCAN+rVV10 single point, 10 runs (22 atoms, spin-polarised): from 15 s (30 k-points) to 51 s (36 k-points) on 16 vCPUs, summing to 5.2 min.", "UppASD, classical Heisenberg Monte Carlo temperature scan with the model's ground state and spin waves (1 spin and 4 couplings per cell, supercells of some thousands of spins): 18 s on 16 vCPUs (Intel Xeon).", "Together these used 88 vCPU-minutes."]}}